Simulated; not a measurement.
{"formula": "Co3Ni7", "space_group": "C2/m", "property": "magnetic moments under pressure", "method": {"name": "r²SCAN, from cells of slightly less and more volume with the shape and atoms relaxed, at 0 K", "program": "dft", "known_error": "In our tests of r²SCAN on three strongly magnetic metals, the net moment's fall with pressure was within 12% of the measured one in two of them, but three times too small in YFe₂, and in 29 crystals whose d ln m/d ln V was 1 or more, another meta-GGA found no magnetic order in half, and typically differed by a factor of two in the rest."}, "notes": ["The remaining notes are on the crystal's structure and ground state.", "r²SCAN puts the magnetic metals Cr, Fe and Co too low in energy beside many of their compounds, so one that has been made can seem unstable, most of all where that element is among its competing phases.", "r²SCAN can give a metal moments that are too large, or that the real one lacks, and can choose the wrong order."], "caution": "Some of these results are doubtful; see the notes after them.", "structure": {"cell": {"a": 12.503, "b": 3.484, "c": 4.932, "beta": 99.43}, "sites": [["Co", "2a", 0, 0, 0], ["Co", "4i", 0.2034, 0, 0.5995], ["Ni", "2c", 0, 0, 0.5], ["Ni", "4i", 0.1989, 0, 0.0984], ["Ni", "4i", 0.4002, 0, 0.7001], ["Ni", "4i", 0.401, 0, 0.2025]], "relaxed_in": "r²SCAN", "starting_structure": "a calculated one from the Alexandria database"}, "values": {"log_moment_slope_with_log_volume": 0.5, "hydrostatic_bulk_modulus_GPa": 218}, "ground_state": {"method": "r²SCAN", "program": "dft", "energy_above_hull_meV_per_atom": 18, "magnetic_order": "ferromagnetic"}, "notes_on_the_results": {"notes": ["With 2% less and more volume (steps of 0.02 in ln V), and the shape and atoms relaxed, in the same magnetic order, the pressure changes by +4.57 and −4.15 GPa, which is a bulk modulus of 218 GPa. Each 1% of volume changes a by 0.30%, b by 0.37% and c by 0.32%, and the angles too.", "The integral of the spin density's size, which is 1.29 μB per atom, changes by −1.03% when squeezed and by +0.98% when stretched, so d ln m/d ln V is 0.50. The net moment changes by −0.084 and +0.078 μB per formula unit.", "Its elastic constants didn't settle whether the structure is mechanically stable, and these results are for it with its symmetry kept."]}, "run_times": {"this_property": ["r²SCAN relaxation in a fixed cell, 9 runs (10 atoms, 864 k-points, spin-polarised): from 45 s (2 steps) to 75 s (3 steps) on 16 vCPUs, summing to 8.9 min."]}}